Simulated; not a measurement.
{"formula": "VPO4", "space_group": "Pnma", "property": "altermagnetism and spin splitting", "method": {"name": "r²SCAN+U (U = 1 eV on V)", "program": "dft", "known_error": "Its classing of a given order agreed with a second analysis for all 137 antiferromagnets in our tests, and r²SCAN overstated the largest splitting by 40% in the one metal that we set against photoemission (Yang et al., arXiv:2405.12575)."}, "notes": ["The remaining notes are on the crystal's structure and ground state.", "In our tests on oxides, the gap in r²SCAN with a U missed measured ones by 0.5 eV on average, and was about as often too wide as too narrow.", "r²SCAN+U can choose the wrong magnetic order, or give one to a crystal that really has none."], "caution": "Some of these results are doubtful; see the notes after them.", "structure": {"cell": {"a": 8.679, "b": 6.456, "c": 4.712}, "sites": [["V", "4a", 0, 0, 0], ["P", "4c", 0.1767, 0.25, 0.4763], ["O", "4c", 0.1178, 0.25, 0.7879], ["O", "4c", 0.356, 0.25, 0.445], ["O", "8d", 0.1211, 0.0528, 0.3323]], "relaxed_in": "r²SCAN+U (U = 1 eV on V)", "starting_structure": "a calculated one from the Alexandria database"}, "values": {"is_altermagnet": true, "largest_spin_moment_within_a_sphere_μB": 1.51, "wave_type": "d", "mean_splitting_in_the_top_1_eV_of_filled_states_eV": 0.004, "mean_splitting_in_the_bottom_1_eV_of_empty_states_eV": 0.005, "largest_splitting_in_those_filled_states_eV": 0.017, "is_clearly_below_other_sorts_of_order": false, "best_other_order_less_best_altermagnet_meV_per_magnetic_atom": -0.8}, "measured": ["Measured on VPO4 (Cmcm): ordered moment 0.8 μB (for V, 2 K, neutron powder diffraction).", "Measured on VPO4 (Cmcm): ordered moment 0.8 μB (for V, at 2 K, by neutron diffraction, on a powder)."], "ground_state": {"method": "r²SCAN+U", "program": "dft", "energy_above_hull_meV_per_atom": 7, "magnetic_order": "antiferromagnetic"}, "notes_on_the_results": {"notes": ["These values belong to the calculated collinear order, which may well not be the real one, and another order would have others. With no atom moved, an order that alternates from cell to cell lies 0.8 meV per V lower than the order that the search found.", "In the calculated order, spins are opposed in all of the V–V pairs at 3.23 Å. The real crystal's pattern can be another.", "It is an altermagnet, of d-wave type. No translation or inversion takes one spin's atoms to the other's, but a twofold screw rotation does. So the two spins' bands are split, with a sign that changes across two surfaces through Γ. Of the orders that were searched, the best that isn't an altermagnet lies within 0.5 meV per V of it, which is too close to rank. An order that alternates from cell to cell is no altermagnet. For each of the 7 distinct ways to double the cell, the one that is most like this order was also run, with no atom moved from this order's own relaxed structure. The lowest of those, which alternates across the (001) planes, lies 0.8 meV per V lower. The energy that is given for the best other order counts the lowest of the doubled cells too.", "The splittings leave out spin–orbit coupling, and are between each band and the same band of the other spin at its k-point. A mean splitting is over a mesh of 251 k-points that is skewed to keep off the planes where symmetry allows no splitting. The largest splitting found in the top 1 eV of the filled states is 0.017 eV, between −0.07 and −0.06 eV from the valence top, at a point near k = (0.28, 0.33, 0.18). Bands are paired in order of energy, which understates a splitting where they cross. Here k is in the reciprocal axes of the conventional cell.", "The remaining notes are on the crystal's structure and ground state.", "The crystal lies 7 meV per atom above another structure of this formula, a measured one (COD 8103857) in space group Cmcm."]}, "run_times": {"this_property": ["r²SCAN+U single point with band energies (24 atoms, 144 k-points, bands at 125 k-points, spin-polarised): 27 s on 16 vCPUs (AMD EPYC).", "r²SCAN+U single point, 8 runs (spin-polarised): from 11 s (24 atoms, 96 k-points) to 94 s (48 atoms, 48 k-points) on 16 vCPUs, summing to 7.1 min.", "Together these used 2.0 vCPU-hours."]}}